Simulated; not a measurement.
{"material": "amorphous SiO₂/largely crystalline HfO₂ with an oxide layer of 75% Rb and 25% Mg", "family": "dipole layers between amorphous silica and largely crystalline hafnia", "design": {"dopant": "Rb", "codopant": "Mg", "share": 25}, "added_cations_1e14_per_cm2": {"Mg": 1.81, "Rb": 5.44}, "method": "Learned potentials made this structure. NEP89 quenched the two films, and PET-MAD relaxed them, and then, with every mass set to 25 u, melted the middle of the stack at 5000 K, held it at 3200 K for 4.5 ps, cooled it to 1400 K in 9 ps and then to 100 K, and relaxed it. r²SCAN at 500 eV (PAW, Γ point, dipole correction) then relaxed it for up to 12 steps, towards 0.12 eV/Å. Atoms tagged 0 stayed where the potentials put them, and those tagged 2 moved as one body. The undoped stacks' and crystalline oxides' values were calculated beforehand in the DFT code, with the same PAW files. A threshold shift is the vacuum step of a blank, which is the same stack with a layer of HfO₂, less this stack's.", "check_against_measurements": "This method missed its check: for six elements, differences between mean shifts were 0.32 V off, where 0.25 was allowed and predicting no change gives 0.44. That supports a large change's direction, and not its size. The other quantities are unchecked. No measured shift was compared for Rb.", "limits": "There is no silicon channel, gate metal or fixed charge, and the layer was put at the interface by hand. The potentials have no explicit long-range electrostatics. PET-MAD's energies favour large dipoles more than r²SCAN's do, so it probably exaggerates differences between layers. The slab's free faces can set its gap. The melt's height is fixed by an assumed volume for each oxide, which the added thickness mostly repeats.", "note": "This is one small glass. Its step scatters from glass to glass by 0.6 to 1.2 V, depending on the layer, so only the mean of many is a prediction. A state's shares are as the DFT code divides it among the atoms, and another division would give other shares.", "zero_of_the_shifts": "The blank only adds HfO₂ to HfO₂, which should shift nothing, yet its vacuum step lies 0.26 ± 0.05 V from that of the stack with no layer, for an unknown cause. So the zero of these shifts is unsure by about that much, and those from the blank were mostly more negative than the measured ones.", "threshold_shift_of_all_cells_V": {"mean": -1.719, "standard_error": 0.12, "cells": 122, "mean_from_the_stack_with_no_layer": -1.463}, "r2SCAN": {"vacuum_step_hafnia_less_silica_eV": -0.712, "slab_gap_eV": 3.509, "highest_filled_state_shares": {"O": 0.94, "Si": 0.05, "Hf": 0.0, "Rb": 0.01, "Mg": 0.0}, "lowest_empty_state_shares": {"O": 0.51, "Si": 0.03, "Hf": 0.26, "Rb": 0.18, "Mg": 0.02}, "threshold_shift_V": -0.813, "largest_force_left_eV_per_angstrom": 0.078, "dopants": {"Mg": {"effective_coordination_number": 4.24, "oxygen_bond_angstrom": 2.032, "share_of_its_oxygens_on_Si": 0.6, "share_of_its_oxygens_on_Hf": 0.6}, "Rb": {"effective_coordination_number": 5.77, "oxygen_bond_angstrom": 2.98, "share_of_its_oxygens_on_Si": 0.76, "share_of_its_oxygens_on_Hf": 0.34}}, "Si_O_Si_bridges": 43, "oxygens_on_one_Si": 10, "O_O_bonds": 0}, "structure_from_the_learned_potentials": {"cell_angstrom": [10.5, 10.5, 29.0], "elements": "O Si Si O O O Si O O O O Si O Si Si O Si Si O O O Si Si O O O O O O O O O Si O O O Si Si O O O Si O O O O Si O Si O Si O O O O Si O O Si Si O O Si Si O O Si O Si O O O Hf O O Hf O O Hf O O O Hf Hf Hf O O Hf O O Hf O O Hf O O O Hf O O O O O O Hf Hf O O O O O O O O O O O Hf Hf O O O O O O Hf Hf O O Hf O O Hf Hf Hf O O O O Hf O Hf Hf Hf Rb O O Mg Rb Rb Rb Mg Rb O Rb O O", "tags": "1101111001111010111110111011011110010100000000110000011001111100100100001221221122211221221112221111111221112112122212211121221222112222211112211111111111111", "positions_angstrom": [[1.553, 2.359, 9.21], [1.63, 8.097, 9.415], [0.545, 3.571, 8.799], [0.26, 1.994, 12.433], [10.433, 4.508, 9.957], [8.218, 4.038, 12.521], [2.969, 2.755, 10.0], [4.433, 6.752, 5.212], [5.133, 9.379, 5.708], [7.985, 9.88, 10.26], [4.94, 5.631, 9.417], [10.008, 5.996, 10.373], [8.14, 1.1, 12.233], [8.955, 9.348, 6.849], [1.848, 1.691, 12.662], [5.259, 4.156, 5.268], [2.093, 6.589, 16.439], [7.114, 10.455, 11.574], [10.205, 9.984, 12.056], [2.91, 4.295, 10.175], [9.888, 6.072, 11.979], [8.358, 6.497, 8.102], [1.208, 9.335, 12.213], [5.486, 3.952, 12.514], [8.921, 6.172, 14.3], [4.256, 7.725, 7.65], [8.599, 6.416, 9.688], [1.847, 5.358, 15.383], [6.817, 6.023, 8.026], [2.307, 2.588, 13.906], [6.617, 9.533, 12.728], [5.8, 0.548, 10.72], [5.689, 1.18, 9.196], [9.848, 2.943, 7.825], [9.446, 10.3, 8.063], [2.036, 0.068, 12.966], [4.066, 5.213, 5.646], [9.695, 1.013, 11.728], [5.896, 3.523, 7.679], [5.955, 1.586, 5.753], [10.474, 4.151, 5.536], [6.244, 3.152, 6.133], [1.408, 8.662, 7.886], [2.59, 8.597, 5.645], [10.284, 9.016, 5.923], [8.441, 7.936, 7.423], [6.761, 4.437, 11.758], [9.676, 1.341, 10.144], [6.064, 0.06, 6.367], [7.864, 3.404, 5.946], [1.165, 8.214, 6.353], [2.559, 4.74, 5.199], [1.379, 4.453, 7.702], [7.313, 1.494, 8.873], [4.363, 2.112, 9.317], [1.242, 4.994, 6.15], [0.971, 6.608, 6.182], [2.83, 7.005, 9.476], [8.555, 5.628, 12.851], [8.598, 0.541, 9.24], [2.841, 1.918, 11.425], [6.844, 4.173, 10.111], [9.262, 3.897, 6.61], [3.867, 6.323, 8.439], [1.824, 9.124, 10.672], [5.434, 0.229, 7.866], [4.122, 8.143, 6.052], [0.379, 7.196, 9.808], [6.134, 4.733, 8.74], [9.126, 5.378, 7.252], [7.634, 10.082, 6.21], [3.843, 5.244, 7.245], [3.906, 2.276, 18.311], [5.554, 7.643, 21.985], [5.553, 10.366, 21.791], [0.23, 2.262, 18.314], [9.054, 7.642, 21.983], [7.306, 5.156, 23.746], [0.008, 7.402, 18.303], [0.356, 3.76, 19.792], [9.056, 10.366, 21.792], [0.303, 2.716, 23.796], [9.054, 3.863, 23.373], [9.052, 4.812, 19.688], [7.3, 2.29, 18.61], [3.803, 5.157, 23.746], [9.052, 2.392, 21.983], [2.034, 3.27, 15.795], [3.803, 7.965, 23.798], [7.304, 2.715, 23.801], [9.064, 10.129, 19.612], [0.237, 1.005, 20.096], [7.294, 3.726, 20.031], [9.055, 9.112, 23.375], [0.304, 7.964, 23.798], [0.305, 10.407, 23.748], [5.798, 8.746, 18.03], [2.108, 4.904, 19.636], [3.724, 2.38, 16.272], [0.488, 9.028, 19.402], [5.672, 3.476, 18.082], [8.965, 3.428, 18.135], [3.634, 9.05, 19.347], [0.303, 5.157, 23.746], [2.055, 3.862, 23.373], [7.282, 7.534, 18.616], [3.803, 6.231, 20.045], [7.341, 0.996, 20.148], [7.304, 10.405, 23.748], [7.317, 6.247, 20.194], [3.478, 7.345, 16.411], [9.056, 5.116, 21.789], [3.784, 3.716, 19.785], [2.055, 10.365, 21.791], [5.555, 5.117, 21.79], [5.555, 2.392, 21.986], [7.332, 9.0, 20.027], [5.555, 3.863, 23.373], [7.304, 6.528, 22.272], [5.776, 6.169, 18.122], [3.858, 1.005, 20.128], [1.824, 6.249, 18.043], [2.055, 2.391, 21.983], [5.612, 0.989, 18.167], [3.804, 2.716, 23.799], [3.804, 1.276, 22.274], [5.539, 4.892, 19.65], [7.305, 7.964, 23.8], [2.053, 5.116, 21.79], [2.054, 9.112, 23.374], [0.24, 6.309, 20.076], [2.092, 0.999, 18.187], [0.303, 6.527, 22.272], [5.555, 9.113, 23.375], [0.303, 1.276, 22.273], [2.054, 7.643, 21.982], [3.804, 10.406, 23.749], [0.724, 7.53, 16.243], [2.072, 3.608, 17.918], [2.117, 10.26, 19.728], [8.973, 0.95, 18.113], [7.303, 1.277, 22.274], [3.804, 6.528, 22.272], [5.512, 10.065, 19.585], [8.27, 9.806, 15.096], [8.91, 8.693, 18.007], [8.923, 6.164, 18.144], [0.248, 6.858, 14.337], [3.244, 5.61, 12.312], [2.66, 10.022, 15.762], [4.991, 1.535, 13.446], [4.215, 7.466, 18.278], [5.919, 7.93, 10.486], [7.12, 6.078, 12.135], [6.13, 4.978, 15.573], [1.226, 8.056, 13.163], [0.487, 2.234, 16.287]]}, "structure_after_r2SCAN": {"cell_angstrom": [10.5, 10.5, 29.0], "elements": "O Si Si O O O Si O O O O Si O Si Si O Si Si O O O Si Si O O O O O O O O O Si O O O Si Si O O O Si O O O O Si O Si O Si O O O O Si O O Si Si O O Si Si O O Si O Si O O O Hf O O Hf O O Hf O O O Hf Hf Hf O O Hf O O Hf O O Hf O O O Hf O O O O O O Hf Hf O O O O O O O O O O O Hf Hf O O O O O O Hf Hf O O Hf O O Hf Hf Hf O O O O Hf O Hf Hf Hf Rb O O Mg Rb Rb Rb Mg Rb O Rb O O", "tags": "1101111001111010111110111011011110010100000000110000011001111100100100001221221122211221221112221111111221112112122212211121221222112222211112211111111111111", "positions_angstrom": [[1.539, 2.329, 9.136], [1.637, 8.094, 9.402], [0.545, 3.571, 8.799], [0.284, 1.984, 12.334], [10.435, 4.499, 9.968], [8.169, 4.076, 12.534], [2.962, 2.706, 9.912], [4.433, 6.752, 5.212], [5.133, 9.379, 5.708], [7.949, 9.894, 10.213], [4.931, 5.616, 9.421], [10.016, 5.994, 10.368], [8.148, 1.074, 12.222], [8.955, 9.348, 6.849], [1.875, 1.663, 12.509], [5.259, 4.156, 5.268], [2.128, 6.446, 16.12], [7.101, 10.47, 11.534], [10.201, 9.963, 11.991], [2.876, 4.241, 10.144], [9.87, 6.067, 11.978], [8.358, 6.497, 8.102], [1.214, 9.335, 12.143], [5.457, 3.958, 12.463], [8.837, 6.266, 14.249], [4.256, 7.725, 7.65], [8.613, 6.412, 9.683], [1.764, 5.244, 15.072], [6.817, 6.023, 8.026], [2.397, 2.672, 13.619], [6.564, 9.516, 12.643], [5.814, 0.634, 10.699], [5.696, 1.212, 9.16], [9.848, 2.943, 7.825], [9.446, 10.3, 8.063], [2.028, 0.06, 12.912], [4.066, 5.213, 5.646], [9.692, 0.996, 11.693], [5.896, 3.523, 7.679], [5.955, 1.586, 5.753], [10.474, 4.151, 5.536], [6.244, 3.152, 6.133], [1.408, 8.662, 7.886], [2.59, 8.597, 5.645], [10.284, 9.016, 5.923], [8.441, 7.936, 7.423], [6.735, 4.452, 11.721], [9.644, 1.356, 10.117], [6.064, 0.06, 6.367], [7.864, 3.404, 5.946], [1.165, 8.214, 6.353], [2.559, 4.74, 5.199], [1.379, 4.453, 7.702], [7.316, 1.516, 8.814], [4.369, 2.135, 9.221], [1.242, 4.994, 6.15], [0.971, 6.608, 6.182], [2.828, 6.994, 9.473], [8.494, 5.674, 12.817], [8.581, 0.554, 9.208], [2.855, 1.756, 11.249], [6.859, 4.156, 10.09], [9.262, 3.897, 6.61], [3.867, 6.323, 8.439], [1.841, 9.165, 10.609], [5.434, 0.229, 7.866], [4.122, 8.143, 6.052], [0.393, 7.196, 9.826], [6.134, 4.733, 8.74], [9.126, 5.378, 7.252], [7.634, 10.082, 6.21], [3.843, 5.244, 7.245], [3.934, 2.078, 17.971], [5.589, 7.41, 21.622], [5.587, 10.134, 21.429], [0.246, 2.058, 17.97], [9.088, 7.41, 21.621], [7.34, 4.924, 23.383], [0.054, 7.215, 17.982], [0.381, 3.542, 19.438], [9.091, 10.133, 21.429], [0.338, 2.483, 23.433], [9.088, 3.631, 23.01], [9.085, 4.6, 19.325], [7.329, 2.085, 18.253], [3.837, 4.925, 23.384], [9.086, 2.16, 21.621], [2.039, 3.165, 15.529], [3.837, 7.733, 23.436], [7.338, 2.482, 23.439], [9.092, 9.92, 19.261], [0.263, 0.792, 19.738], [7.327, 3.5, 19.679], [9.09, 8.88, 23.012], [0.339, 7.732, 23.435], [0.339, 10.175, 23.386], [5.845, 8.543, 17.663], [2.143, 4.71, 19.295], [3.722, 2.208, 15.95], [0.518, 8.825, 19.082], [5.7, 3.27, 17.729], [8.984, 3.231, 17.773], [3.651, 8.852, 18.938], [0.337, 4.925, 23.384], [2.089, 3.63, 23.01], [7.324, 7.327, 18.273], [3.842, 6.021, 19.689], [7.36, 0.768, 19.773], [7.338, 10.173, 23.386], [7.355, 6.02, 19.833], [3.567, 7.088, 16.033], [9.09, 4.884, 21.426], [3.82, 3.504, 19.451], [2.089, 10.133, 21.429], [5.589, 4.884, 21.427], [5.589, 2.159, 21.623], [7.354, 8.774, 19.683], [5.589, 3.631, 23.01], [7.338, 6.295, 21.91], [5.815, 5.964, 17.785], [3.891, 0.785, 19.765], [1.878, 6.079, 17.711], [2.089, 2.159, 21.621], [5.631, 0.778, 17.79], [3.838, 2.483, 23.436], [3.838, 1.044, 21.912], [5.573, 4.673, 19.299], [7.339, 7.732, 23.437], [2.087, 4.884, 21.427], [2.088, 8.88, 23.011], [0.288, 6.086, 19.723], [2.108, 0.813, 17.836], [0.337, 6.294, 21.909], [5.589, 8.881, 23.012], [0.337, 1.044, 21.91], [2.088, 7.411, 21.619], [3.838, 10.174, 23.387], [0.812, 7.462, 15.979], [2.111, 3.447, 17.604], [2.146, 10.058, 19.37], [9.012, 0.744, 17.758], [7.337, 1.045, 21.912], [3.838, 6.295, 21.909], [5.546, 9.856, 19.212], [8.255, 9.535, 14.952], [8.947, 8.496, 17.678], [8.978, 5.969, 17.798], [0.233, 6.79, 14.123], [3.21, 5.533, 12.304], [2.852, 9.786, 15.5], [5.017, 1.532, 13.424], [4.266, 7.253, 17.923], [5.783, 7.993, 10.453], [7.078, 6.103, 12.059], [6.097, 4.866, 15.285], [1.259, 8.026, 13.037], [0.507, 2.096, 15.946]]}, "run_times": ["melt and quench of 2 cells with the learned potential PET-MAD, 64 runs (157 atoms): 2,213 to 6,063 s each on 4 vCPUs (AMD EPYC, Intel Xeon).", "r²SCAN relaxation, 122 runs (157 atoms): 121 to 1,077 s each on 16 vCPUs (AMD EPYC, Intel Xeon).", "HSE06 single point, 4 runs (157 atoms): 434 to 821 s each on 16 vCPUs (AMD EPYC, Intel Xeon)."]}